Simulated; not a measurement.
{"step": "CHCHO* + O* → CHCO* + OH*", "face": "Rh(211)", "about": "Part of a network of reactions for the thermal atomic layer deposition of Rh on itself. The slab was cut from the crystal at rev-vdW-DF2's lattice (a = 3.811 Å), and is 8.4 Å thick, with its lowest 50% of atoms held. It has (111) terraces three atoms wide, between (100) steps. In rev-vdW-DF2's tests of this slab with Cl, CO and an adatom, a finer k-mesh than the energies' moved an energy of adsorption by up to 0.02 eV (1.3%), a wider cell (where the site was the same) by 0.006 eV (0.4%), and more held layers by 0.03 eV (1.7%), where the percentages are of those energies' mean size. The clean slab has no moment in rev-vdW-DF2, but r²SCAN+rVV10 has a magnetic state that is 2 meV an atom lower, which isn't used.", "method": "Plane-wave PAW DFT in our DFT code. rev-vdW-DF2 made the structures and vibrations, from starts that learned potentials proposed, and r²SCAN+rVV10, optB88-vdW and RPBE are single points on those structures. optB88-vdW is close kin to rev-vdW-DF2, so their agreement shows little, and RPBE has no dispersion, so it binds large fragments too weakly. A star marks what is adsorbed. Each fragment is alone in its cell on a clean face, where a film that grows is crowded and rough. Energies are electronic, with no zero-point energy unless they say so. The slab is Rh72, with its lowest 36 atoms held, in a cell of 1.07 nm² by 25 Å, with a dipole correction. Its k-mesh is 2×2 shifted for structures and 3×3 for energies, which are extrapolated from a Gaussian smearing of 0.2 eV. Each energy had a search for lower electronic states. rev-vdW-DF2's also tested for a magnet, and the other methods have spin only where it found one. Wavenumbers are with the slab held still, so by the reduced mass the stretch of a bond to one of its atoms is too low, by up to about half where that atom is much the lighter. Reactants and products are each at their lowest found, and apart, from runs that aren't among those timed here. Atoms count as bonded within 1.22 times the sum of their covalent radii plus 0.1 Å, and hollows of different stacking aren't told apart.", "search": "The learned potential PET-MAD began 18 scans and 40 guesses with the bonds half made, and refined the lowest, which it also tried at 24 other places. Another learned potential climbed from 32 copies of the lowest tops. DFT tried 4 of the lowest paths, and a lower one may exist. Moves between sites and conformers are taken to be faster than the step. One calculator jumped between all these structures, which is the likely cause of any warning on its trajectory's energy.", "known_errors": ["Against 15 barriers of small molecules on Ru, Rh, Ir and NiAl, derived from measurements (three are those of functionals that match molecular beams, one of them RPBE), the mean absolute error was 0.41 eV (46% of the mean size) in rev-vdW-DF2, 0.50 (55%) in r²SCAN+rVV10, 0.35 (39%) in optB88-vdW and 0.16 (18%) in RPBE. On average rev-vdW-DF2 put the 7 from the gas 0.56 eV (77%) too low, the 5 splittings on the surface 0.29 eV (31%) too low and the 3 recombinations 0.28 eV (22%) too high. In rev-vdW-DF2, 29 differences between them of over 0.2 eV (0.87 on average) were 58% off, and 86% had the right sign. So rev-vdW-DF2 missed our pass mark (0.2 eV and 25%, with differences under 50% off and 85% right in sign). RPBE met it. Trends between faces are barely tested. No measured case had a halogen, a precursor or a large ligand, or was on Mo or a silicide.", "A random 162 steps were searched again on PET-MAD alone, about three times as hard and from another seed. In rev-vdW-DF2 its top was over 0.1 eV lower (about 14% of a typical barrier) in 24, and that much higher in 11. Only 10 of the lower ones were converged saddles that lead to the products, and those were at most 0.5 eV lower.", "As a test of the program alone, VASP made r²SCAN+rVV10 single points on the same structures for 1099 steps of smaller fragments without spin. Its barriers differed from our DFT code's by a mean 0.004 eV (0.6% of their mean size), and by at most 0.03."], "outcome": "The top is a saddle that was converged on DFT's forces, with a negative curvature along its mode. DFT relaxations from its two sides gave the structures before and after it. Those could stop at 0.05 eV/Å, so either may be a shelf and no true minimum.", "top_above_the_reactants_eV": {"rev-vdW-DF2": 1.46, "r²SCAN+rVV10": 1.44, "optB88-vdW": 1.54, "RPBE": 1.81, "range": "0.37 eV, 24% of their mean size (0.10 eV without RPBE)"}, "reaction_energy_eV": {"rev-vdW-DF2": -0.74, "r²SCAN+rVV10": -0.96, "optB88-vdW": -0.59, "RPBE": -0.43, "range": "0.53 eV, 78% of their mean size (0.37 eV without RPBE)", "signs": "agree"}, "rates": {"about": "By transition-state theory, at kT/h over the highest in free energy of the top and the two sides, with no tunnelling, diffusion or count of equivalent paths. Where two fragments meet, a constant is per site, and is to be multiplied by both coverages. The adsorbate's atoms vibrate harmonically on a rigid slab, with imaginary modes and those under 50 cm⁻¹ raised to that, which understates the entropy of what is loosely bound.", "°C": [200, 300, 400], "forward": {"rev-vdW-DF2_zero_point_change_to_the_top_eV": -0.17, "rev-vdW-DF2_prefactor_over_the_top_at_300_°C_per_s": "5.0e+12", "log10_rate_constant_per_s": {"rev-vdW-DF2": [-1.2, 1.3, 3.1], "r²SCAN+rVV10": [-0.9, 1.5, 3.2], "optB88-vdW": [-1.9, 0.7, 2.5], "RPBE": [-4.8, -1.7, 0.5], "range": [3.9, 3.2, 2.7], "range_without_RPBE": [1.0, 0.8, 0.7]}}, "backward": {"rev-vdW-DF2_zero_point_change_to_the_top_eV": -0.14, "rev-vdW-DF2_prefactor_over_the_top_at_300_°C_per_s": "5.4e+12", "log10_rate_constant_per_s": {"rev-vdW-DF2": [-9.3, -5.4, -2.7], "r²SCAN+rVV10": [-11.4, -7.1, -4.1], "optB88-vdW": [-8.5, -4.8, -2.1], "RPBE": [-9.7, -5.7, -3.0], "range": [2.9, 2.3, 2.0], "range_without_RPBE": [2.9, 2.3, 2.0]}}}, "in_rev-vdW-DF2": {"apart": {"CHCHO*": "C to 2 Rh; O to 1 Rh", "O*": "O to 2 Rh", "CHCO*": "C to 2 Rh; C to 3 Rh; O to 1 Rh", "OH*": "O to 2 Rh"}, "along_the_path": {"before": {"eV_against_the_top_on_the_structures_mesh": -1.09, "parting_C3–H4_Å": 1.11, "forming_H4–O6_Å": 3.1, "bonded": "C to 2 Rh; O to 1 Rh; O to 2 Rh"}, "top": {"eV_against_the_top_on_the_structures_mesh": 0.0, "parting_C3–H4_Å": 1.46, "forming_H4–O6_Å": 1.16, "bonded": "C to 2 Rh; O to 1 Rh; O to 2 Rh"}, "after": {"eV_against_the_top_on_the_structures_mesh": -1.65, "parting_C3–H4_Å": 2.48, "forming_H4–O6_Å": 0.99, "bonded": "C to 2 Rh; C to 1 Rh; O to 2 Rh"}}, "at_the_top": {"bonds_to_the_slab_Å": {"C1–Rh(s)": [2.06, 2.11], "O5–Rh(s)": [2.13], "O6–Rh(s)": [1.99, 2.01]}, "own_bonds_Å": {"C1–H2": 1.1, "C1–C3": 1.43, "C3–O5": 1.25, "H4–O6": 1.16}, "bader_charge_e": -0.98, "bader_charges_e": {"C1": -0.24, "H2": 0.06, "C3": 0.67, "H4": 0.43, "O5": -1.04, "O6": -0.86}, "work_function_eV": {"clean": 5.15, "with_it": 5.29}, "d_band_centre_of_the_bonded_atoms_when_clean_eV": -1.76, "largest_move_of_a_slab_atom_Å": 0.13, "wavenumbers_cm-1": "1201i 129 144 248 276 319 341 366 474 505 677 737 972 1037 1116 1270 1486 2931", "structure_Å": "C1 0.00 0.00 0.63; H2 -0.99 0.01 1.11; C3 0.99 -0.78 1.30; H4 0.51 -2.12 1.63; O5 2.23 -0.67 1.34; O6 0.05 -3.17 1.45; Rh(s) 0.13 -0.97 -1.25; Rh(s) 0.48 1.58 -0.61; Rh(s) 2.66 -0.11 -0.67; Rh(s) 0.86 -4.38 0.08; Rh(s) -1.35 -2.76 0.06"}}, "run_times": ["a search for a fragment's poses with the learned potential PET-MAD (77 atoms): 158 s on 16 vCPUs (AMD EPYC).", "a search for a step's saddles with the learned potential PET-MAD (78 atoms): 1,542 s on 16 vCPUs (AMD EPYC).", "rev-vdW-DF2 search for a saddle and its ends in our DFT code, with the learned potential PET-MAD choosing the steps, 2 runs (78 atoms): 426 to 752 s each on 16 vCPUs (AMD EPYC).", "rev-vdW-DF2 relaxation of a slab in our DFT code (72 atoms): 34 s on 16 vCPUs (AMD EPYC).", "rev-vdW-DF2 single point on a slab in our DFT code, with a search for lower electronic states, 3 runs (72 to 78 atoms): 25 to 363 s each on 16 vCPUs (AMD EPYC).", "r²SCAN+rVV10 single point on a slab in our DFT code, with a search for lower electronic states, 2 runs (72 to 78 atoms): 122 to 173 s each on 16 vCPUs (AMD EPYC).", "optB88-vdW single point on a slab in our DFT code, with a search for lower electronic states, 2 runs (72 to 78 atoms): 38 to 93 s each on 16 vCPUs (AMD EPYC).", "RPBE single point on a slab in our DFT code, with a search for lower electronic states, 2 runs (72 to 78 atoms): 29 to 42 s each on 16 vCPUs (AMD EPYC).", "searches for saddles and their ends with a learned potential, and not DFT (78 atoms): 20 s on one shared H100.", "rev-vdW-DF2 force constants of an adsorbate by finite differences in our DFT code (78 atoms): 550 s on 16 vCPUs (AMD EPYC)."]}